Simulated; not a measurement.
{"defect": "a vacancy of Ge", "place": "4.7 Å into the Si₀.₇₅Ge₀.₂₅ from interface 2, strained Si₀.₇₅Ge₀.₂₅(001) under SiO₂", "stack": "SiO₂ on strained Si₀.₇₅Ge₀.₂₅(001)", "series": ["the Ge vacancy in a stack of SiO₂ on strained Si₀.₇₅Ge₀.₂₅(001), by its depth at interface 2, strained Si₀.₇₅Ge₀.₂₅(001) under SiO₂"], "model": "The clean cell has 208 atoms and is 10.9 × 10.9 Å in the plane. It repeats 18 Å of Si₀.₇₅Ge₀.₂₅ and 12 Å of amorphous SiO₂, with no vacuum. In the plane the Si₀.₇₅Ge₀.₂₅ has r²SCAN's lattice constant of Si (a = 5.444 Å). The alloy is ordered, but its atoms that bond to the film's anions are all Si, and so are those that bear H. Its band edges are those of a 16-atom cell of another order, which in r²SCAN lay within 0.06 eV (about 10% of the gap) of the mean of six random 64-atom ones. The film is one small, fully bonded network of about 2.2 g/cm³, which stands in for the glass. The channel's atoms with one, two and three bonds to O number 2, 5 and 2 at interface 1, and 2, 5 and 0 at interface 2. The cell has the bonds of a model of SiO₂ on Si(001). That is one of 48 networks that were annealed by switching bonds under a model of springs, with six H atoms on chosen sorts of site. The learned potential PET-MAD relaxed the lowest, and r²SCAN chose among eight for a low energy, a clean gap, a small field in the channel and a usual density. The cell was aged until 47 anneals and pushes with PET-MAD proposed nothing that r²SCAN put 0.01 eV lower. r²SCAN then relaxed its atoms and its period. A real interface has many local structures, and this is only one. The disorder of so small a cell leaves a built-in field of about 0.5 V/nm in the film, in HSE06, which shifts its levels with depth. The alloy's order has two planes of pure Si and two of half Ge in turn, which a trend with depth will follow. The three planes beside interface 2 have no Ge.", "method": "Plane-wave PAW DFT in our DFT code, with waves that fade out about a cutoff of 510 eV and end at 561, the one k-point (¼, ¼, ¼) and 0.01 eV of Gaussian smearing. The meta-GGA r²SCAN and the screened hybrid HSE06 each relaxed all the atoms, at a fixed lattice. The learned potential PET-MAD, which knows no charge, relaxed 66 starts near this site and proposed 29 forms. Rough neutral single points, and then the relaxed states' orbitals, suggested which charges could be stable with the Fermi level between about -0.2 and 1.2 eV on HSE06's scale below. No charge past ±4 was tried, nor past ±2 in a cell that differs from the clean one only by an O atom or an added H. r²SCAN relaxed the likeliest forms, and some that were built by rule, with the charge +2, +1, 0, −1, −2, −3 or −4. In each charge that it held, it also relaxed any new form among the lowest two that another learned potential found from those forms and 32 or more distortions. That search had two rounds, whose starts and forms are counted together, repeats included. The second had more and other distortions, and handed up to twice as many forms to r²SCAN. HSE06 relaxed the lowest of them and further starts, with the charge +2, +1, 0, −1, −2 or −3. Each charge's lowest state was then solved again, in every functional, with a free spin and a search for lower electronic states. A charge counts only if it stays at the defect. Its periodic images are removed by this study's own solution of Komsa and Pasquarello's model, with a Gaussian charge and a fitted dipole between layers of calculated permittivity, lined up at the far atoms. As a check, HSE06 relaxed each state again in a cell of twice the area, without that search. A layer's band edges are calculated apart, in the same functional on a k-mesh, and lined up by the potential at its inner atoms. They are the bulk material's, and lack a thin layer's confinement, though a monolayer's are those of the lone sheet. A crystal's have r²SCAN's shift from spin–orbit coupling, which nothing else has, and a glass's lie in the tails of its bands. No energy has vibrations or temperature.", "known_errors": "Against 10 measured levels of dangling bonds at Si and SiC under SiO₂, HSE06 was 0.58 eV off on average (28% of the gap). That failed our check, as it did no better between like cases than predicting no change. On Si its +1/0 levels were on average 0.31 eV too low (28%), and its 0/−1 levels 0.13 eV too high (12%). On SiC those of a C adatom over a second-layer C, which may not be the measured centre, were 2.01 eV too high (62%). Against 46 measured levels of main-group defects in bulk crystals, placed in the middle of such stacks' channels, HSE06 gave a value for 43, and was 0.13 eV off on average (7% of the gap). That missed our marks, but beat predicting no change between like cases. Against 24 measured levels of transition metals placed likewise, HSE06 was 0.18 eV off on average (13% of the gap). That passed our check. Against 9 measured levels in insulators, which are less surely assigned, HSE06 gave a value for 7, and was 0.54 eV off on average (8% of the insulator's calculated gap), mostly too low. That missed our marks, but beat predicting no change between like cases. Against 36 measured valence offsets at insulators, HSE06 was 0.73 eV off on average (36% of their size), mostly too low. That missed our marks, but beat predicting no change between like cases. HSE06's isotropic hyperfine couplings were a median of 22% from 9 measured ones. That missed our marks, but beat predicting no change between like cases. A 4×4 k-mesh moved r²SCAN's formation energies of seven defects by up to 0.03 eV (about 1%) in a stack on Si that is 12 Å wide, and a Si vacancy's by 0.18 eV (about 5%) in one of 11 Å. The search for forms had one round unless the method says two, and it can miss a lower one, above all in a glass. After one round, a harder search put some charge over 0.1 eV lower in r²SCAN in 18 of 70 random defects, by 0.55 eV on average (19% of those formation energies) and up to 1.3. After two, a third round did so in 8 of 50 others, by 0.47 eV on average (23% of those formation energies) and up to 1.0. A state with fewer than two unpaired electrons had our DFT code's light search for lower electronic states, and its standard one lowered none of 180 such states. In 139 defects, VASP's r²SCAN levels on the same structures differed by 0.02 eV on average (0.8% of the first layer's HSE06 gap).", "notes": ["In r²SCAN charge 0 lies 0.16 eV lower, by its relaxation alone, once the defect has moved to a site nearby, which isn't counted here.", "In HSE06's charge −1 a neighbouring Si has moved into the vacant site and left its own, which makes another defect. So a level between such a charge and another joins two different defects.", "A cell of twice the area moves HSE06's energy of charge −1 by +0.21 eV, so the values aren't converged to better than that.", "At a level outside the gap of Si₀.₇₅Ge₀.₂₅, one of the two charges would in time give its carrier to those bands. It stays at the defect here, since this thin cell's gap is wider or its own atoms hold it."], "conventions": "Edges, levels and orbitals count from each functional's own valence edge of Si₀.₇₅Ge₀.₂₅, where that layer comes nearest to the defect. A formation energy has the Fermi level there, and exchanges atoms with Ge. A solid element has its r²SCAN structure, a dense k-mesh, and no spin unless it's Cr, Mn, Fe, Co or Ni. Atoms keep their numbers in the clean stack. The near atoms' places count from the defect's centre, with z across the layers. Each is at its periodic image nearest that, so a bond may cross the cell's edge. An IAO charge is an atom's charge in our DFT code's intrinsic atomic orbitals. A distortion includes any shift of whole layers against each other, which so small a cell can exaggerate.", "the_site_in_the_clean_stack_in_HSE06": {"atoms": [{"atom": "Ge31", "bonds_angstrom": ["Si 2.374", "Si 2.381", "Si 2.392", "Ge 2.427"], "bond_angles_degrees": [106.4, 107.2, 108.6, 111.0, 111.7, 111.9], "iao_charge": -0.06}], "distances_between_its_neighbours_angstrom": [3.84, 3.84, 3.9, 3.93, 3.95, 3.97]}, "band_edges_eV": {"HSE06": {"Si₀.₇₅Ge₀.₂₅": {"valence": 0.0, "conduction": 0.91}, "amorphous SiO₂": {"valence": -4.4, "conduction": 3.07}}, "HISS": {"Si₀.₇₅Ge₀.₂₅": {"valence": 0.0, "conduction": 1.17}, "amorphous SiO₂": {"valence": -4.92, "conduction": 3.62}}, "TASK": {"Si₀.₇₅Ge₀.₂₅": {"valence": 0.0, "conduction": 0.84}, "amorphous SiO₂": {"valence": -4.15, "conduction": 4.34}}, "r²SCAN": {"Si₀.₇₅Ge₀.₂₅": {"valence": 0.0, "conduction": 0.57}, "amorphous SiO₂": {"valence": -3.79, "conduction": 2.58}}, "G₀W₀ from HSE06, in the bulk crystal, on HSE06's scale, with no like correction to the defect's levels": {"known_error": "G₀W₀'s edges aren't shown to be better than the hybrids'. It has no vertex terms or vibrations, its gap of Si is 1.41 eV, or 26% over the 1.12 measured at room temperature, and a start from r²SCAN made seven crystals' gaps 6 to 15% narrower.", "Si₀.₇₅Ge₀.₂₅": {"valence": -0.55, "conduction": 0.63}}}, "lowest held charges as the Fermi level rises through the gap of Si₀.₇₅Ge₀.₂₅": {"HSE06": ["0", "−1", "−2"], "HISS": ["+1", "0", "−1", "−2"], "TASK": ["0", "−1", "−2"], "r²SCAN": ["0", "−1"]}, "charge_transition_levels": [{"charges": "+2/+1", "eV": {"HSE06": -0.4, "HISS": -0.32, "TASK": -0.6, "r²SCAN": -0.49}, "against Si₀.₇₅Ge₀.₂₅": {"under the valence edge": ["HSE06", "HISS", "TASK", "r²SCAN"]}, "in_HSE06": {"both_charges_can_be_the_lowest": true, "from the edges of Si₀.₇₅Ge₀.₂₅, eV": {"over_valence": -0.4, "under_conduction": 1.31}, "from the edges of amorphous SiO₂, eV": {"over_valence": 4.01, "under_conduction": 3.46}, "at the fixed atoms of charge +2": {"vertical_level_eV": -0.27, "relaxation_energy_eV": 0.13}, "at the fixed atoms of charge +1": {"vertical_level_eV": -0.49, "relaxation_energy_eV": 0.1}, "eV in a cell of twice the area": -0.4}}, {"charges": "+1/0", "eV": {"HSE06": -0.07, "HISS": 0.2, "TASK": -0.24, "r²SCAN": -0.17}, "against Si₀.₇₅Ge₀.₂₅": {"under the valence edge": ["HSE06", "TASK", "r²SCAN"], "in the gap": ["HISS"]}, "in_HSE06": {"both_charges_can_be_the_lowest": true, "mass_weighted_distortion_angstrom_root_u": 7.4, "from the edges of Si₀.₇₅Ge₀.₂₅, eV": {"over_valence": -0.07, "under_conduction": 0.98}, "from the edges of amorphous SiO₂, eV": {"over_valence": 4.33, "under_conduction": 3.14}, "at the fixed atoms of charge +1": {"vertical_level_eV": 0.05, "relaxation_energy_eV": 0.12}, "at the fixed atoms of charge 0": {"vertical_level_eV": -0.41, "relaxation_energy_eV": 0.34}, "eV in a cell of twice the area": -0.16}}, {"charges": "0/−1", "eV": {"HSE06": 0.26, "HISS": 0.39, "TASK": 0.03, "r²SCAN": 0.08}, "against Si₀.₇₅Ge₀.₂₅": {"in the gap": ["HSE06", "HISS", "TASK", "r²SCAN"]}, "in_HSE06": {"both_charges_can_be_the_lowest": true, "mass_weighted_distortion_angstrom_root_u": 11.6, "note": "The two charges differ in their bonds, so the distortion and any relaxation energy include that rebonding, which may have a barrier.", "from the edges of Si₀.₇₅Ge₀.₂₅, eV": {"over_valence": 0.26, "under_conduction": 0.65}, "from the edges of amorphous SiO₂, eV": {"over_valence": 4.67}, "at the fixed atoms of charge 0": {"vertical_level_eV": 0.58, "relaxation_energy_eV": 0.32}, "at the fixed atoms of charge −1": {"vertical_level_eV": 0.17, "relaxation_energy_eV": 0.09}, "eV in a cell of twice the area": 0.48}}, {"charges": "−1/−2", "eV": {"HSE06": 0.81, "HISS": 1.15, "r²SCAN": 0.6}, "against Si₀.₇₅Ge₀.₂₅": {"in the gap": ["HSE06", "HISS", "TASK"], "over the conduction edge": ["r²SCAN"]}, "in_HSE06": {"both_charges_can_be_the_lowest": true, "mass_weighted_distortion_angstrom_root_u": 3.9, "note": "The two charges differ in their bonds, so the distortion and any relaxation energy include that rebonding, which may have a barrier.", "from the edges of Si₀.₇₅Ge₀.₂₅, eV": {"over_valence": 0.81, "under_conduction": 0.1}, "from the edges of amorphous SiO₂, eV": {"over_valence": 5.21, "under_conduction": 2.26}, "at the fixed atoms of charge −1": {"vertical_level_eV": 1.1, "relaxation_energy_eV": 0.29}, "at the fixed atoms of charge −2": {"vertical_level_eV": 0.55, "relaxation_energy_eV": 0.26}, "eV in a cell of twice the area": 0.72}}], "U = E(q+1) + E(q−1) − 2E(q), in eV, by q": {"+1": {"HSE06": 0.33, "HISS": 0.52, "TASK": 0.36, "r²SCAN": 0.33}, "0": {"HSE06": 0.33, "HISS": 0.19, "TASK": 0.27, "r²SCAN": 0.25}, "−1": {"HSE06": 0.55, "HISS": 0.77, "TASK": 0.66, "r²SCAN": 0.52}}, "charge_states": [{"charge": "+2", "formation_energy_eV": {"HSE06": 4.12, "HISS": 4.41, "r²SCAN": 4.14}, "in_HSE06": {"net_spin_moment_mu_B": 0, "atoms": [{"atom": "Si21", "bonds_angstrom": {"Si13": 2.374, "Si16": 2.378, "Si30": 2.399}, "bond_angles_degrees": [100.5, 102.2, 108.7], "iao_charge": -0.05, "iao_charge_in_the_clean_stack": 0.01}, {"atom": "Si34", "bonds_angstrom": {"Si45": 2.323, "Si44": 2.325, "Si26": 2.344}, "bond_angles_degrees": [113.1, 115.8, 116.5], "iao_charge": 0.16, "iao_charge_in_the_clean_stack": 0.02}, {"atom": "Si20", "bonds_angstrom": {"Si15": 2.35, "Si12": 2.374, "Si28": 2.378}, "bond_angles_degrees": [109.2, 111.1, 111.9], "iao_charge": 0.04, "iao_charge_in_the_clean_stack": 0.02}, {"atom": "Ge39", "bonds_angstrom": {"Si32": 2.408, "Si48": 2.416, "Si47": 2.453}, "bond_angles_degrees": [105.7, 106.5, 110.4], "iao_charge": -0.02, "iao_charge_in_the_clean_stack": -0.07}], "distances_across_the_defect_angstrom": {"Si21–Ge39": 3.3, "Si21–Si20": 3.65, "Si20–Ge39": 3.85, "Si21–Si34": 3.92, "Si34–Ge39": 3.92, "Si34–Si20": 4.19}, "largest_move_of_a_host_atom_angstrom": {"within 5 Å": 0.32, "beyond": 0.18}, "localised_orbitals": [{"eV": -0.25, "spin": "both", "filling": 0.0, "share_on_the_near_atoms": 0.62, "largest_shares": {"Si34": 0.2, "Ge39": 0.15, "Si20": 0.04, "Si32": 0.04}}, {"eV": -0.07, "spin": "both", "filling": 0.0, "share_on_the_near_atoms": 0.65, "largest_shares": {"Si34": 0.18, "Si20": 0.17, "Ge39": 0.08, "Si21": 0.03}}, {"eV": 0.25, "spin": "both", "filling": 0.0, "share_on_the_near_atoms": 0.64, "largest_shares": {"Si21": 0.22, "Si20": 0.13, "Ge39": 0.07, "Si30": 0.04}}], "included_correction_for_periodic_images_eV": 0.09, "near_atoms_angstrom": {"Si21": [1.37, -1.08, -1.14], "Ge39": [1.37, 1.21, 1.25], "Si20": [-1.32, 1.36, -1.5], "Si34": [-1.45, -1.5, 1.55], "Si13": [0.16, -2.55, -2.56], "Si47": [-0.01, 2.62, 2.69], "Si26": [-2.66, -2.69, -0.06], "Si28": [-2.65, 2.71, -0.05], "Si30": [2.74, -2.64, 0.06], "Si16": [2.73, 0.11, -2.68], "Si32": [2.73, 2.69, -0.07], "Si44": [-2.67, 0.03, 2.81], "Si48": [2.75, -0.1, 2.74], "Si15": [0.07, 2.76, -2.78], "Si45": [0.07, -2.72, 2.82], "Si12": [-2.69, -0.02, -2.87], "Si17": [-4.03, -1.36, -1.42]}}, "change of HSE06's formation energy in a cell of twice the area, eV": 0.07}, {"charge": "+1", "formation_energy_eV": {"HSE06": 3.72, "HISS": 4.09, "r²SCAN": 3.64}, "in_HSE06": {"net_spin_moment_mu_B": 1, "atoms": [{"atom": "Si21", "bonds_angstrom": {"Si16": 2.384, "Si13": 2.41, "Si30": 2.416}, "bond_angles_degrees": [97.7, 100.2, 108.2], "iao_charge": -0.01, "iao_charge_in_the_clean_stack": 0.01}, {"atom": "Si34", "bonds_angstrom": {"Si26": 2.338, "Si44": 2.338, "Si45": 2.344}, "bond_angles_degrees": [107.7, 111.2, 111.7], "iao_charge": -0.05, "iao_charge_in_the_clean_stack": 0.02}, {"atom": "Si20", "bonds_angstrom": {"Si15": 2.352, "Si28": 2.374, "Si12": 2.374}, "bond_angles_degrees": [109.8, 111.3, 112.5], "iao_charge": 0.07, "iao_charge_in_the_clean_stack": 0.02}, {"atom": "Ge39", "bonds_angstrom": {"Si32": 2.414, "Si48": 2.445, "Si47": 2.511}, "bond_angles_degrees": [100.5, 102.4, 107.8], "iao_charge": -0.07, "iao_charge_in_the_clean_stack": -0.07}], "distances_across_the_defect_angstrom": {"Si21–Ge39": 2.99, "Si21–Si20": 3.64, "Si34–Ge39": 3.67, "Si21–Si34": 3.69, "Si20–Ge39": 3.74, "Si34–Si20": 4.02}, "largest_move_of_a_host_atom_angstrom": {"within 5 Å": 0.44, "beyond": 0.21}, "hirshfeld_spins": {"Si34": 0.44, "Ge39": 0.09}, "hyperfine_couplings_MHz": [{"atom": "Si34", "isotope": "Si-29", "isotropic": -276.3, "principal_values": [-388.4, -220.8, -219.7]}, {"atom": "Ge39", "isotope": "Ge-73", "isotropic": -58.8, "principal_values": [-65.6, -56.2, -54.7]}, {"atom": "Si32", "isotope": "Si-29", "isotropic": -40.4, "principal_values": [-49.7, -36.1, -35.4]}, {"atom": "Si20", "isotope": "Si-29", "isotropic": 11.0, "principal_values": [7.4, 7.8, 17.8]}], "localised_orbitals": [{"eV": -0.53, "spin": "up", "filling": 1.0, "share_on_the_near_atoms": 0.35, "largest_shares": {"Si34": 0.15, "Ge39": 0.04, "Si50": 0.03, "Si49": 0.03}}, {"eV": 0.06, "spin": "down", "filling": 0.0, "share_on_the_near_atoms": 0.63, "largest_shares": {"Si20": 0.23, "Ge39": 0.12, "Si48": 0.04, "Si12": 0.04}}, {"eV": 0.1, "spin": "up", "filling": 0.0, "share_on_the_near_atoms": 0.65, "largest_shares": {"Si20": 0.27, "Ge39": 0.09, "Si12": 0.04}}, {"eV": 0.5, "spin": "down", "filling": 0.0, "share_on_the_near_atoms": 0.64, "largest_shares": {"Si34": 0.2, "Si20": 0.09, "Si21": 0.07, "Ge39": 0.06}}], "included_correction_for_periodic_images_eV": 0.02, "near_atoms_angstrom": {"Si21": [1.38, -0.98, -1.05], "Ge39": [1.34, 1.1, 1.09], "Si34": [-1.34, -1.38, 1.41], "Si20": [-1.34, 1.39, -1.5], "Si13": [0.17, -2.49, -2.5], "Si47": [0.0, 2.56, 2.62], "Si26": [-2.66, -2.68, -0.02], "Si28": [-2.66, 2.71, -0.04], "Si30": [2.74, -2.64, 0.07], "Si16": [2.74, 0.13, -2.66], "Si32": [2.74, 2.69, -0.06], "Si48": [2.74, -0.09, 2.71], "Si44": [-2.66, -0.03, 2.78], "Si45": [0.01, -2.71, 2.79], "Si15": [0.08, 2.77, -2.77], "Si12": [-2.7, -0.01, -2.86], "Si17": [-4.02, -1.37, -1.41]}}, "change of HSE06's formation energy in a cell of twice the area, eV": 0.07}, {"charge": "0", "formation_energy_eV": {"HSE06": 3.65, "HISS": 4.29, "r²SCAN": 3.48}, "in_HSE06": {"net_spin_moment_mu_B": 0, "atoms": [{"atom": "Si21", "bonds_angstrom": {"Si13": 2.337, "Si16": 2.372, "Si30": 2.509}, "bond_angles_degrees": [97.6, 103.0, 105.8], "iao_charge": -0.03, "iao_charge_in_the_clean_stack": 0.01}, {"atom": "Si34", "bonds_angstrom": {"Si45": 2.356, "Si44": 2.361, "Si26": 2.531}, "bond_angles_degrees": [101.0, 101.1, 106.6], "iao_charge": 0.01, "iao_charge_in_the_clean_stack": 0.02}, {"atom": "Si20", "bonds_angstrom": {"Si15": 2.372, "Si12": 2.397, "Si28": 2.523}, "bond_angles_degrees": [100.1, 102.4, 108.7], "iao_charge": -0.04, "iao_charge_in_the_clean_stack": 0.02}, {"atom": "Ge39", "bonds_angstrom": {"Si48": 2.414, "Si47": 2.424, "Si32": 2.596}, "bond_angles_degrees": [98.3, 99.0, 107.1], "iao_charge": -0.08, "iao_charge_in_the_clean_stack": -0.07}], "distances_across_the_defect_angstrom": {"Si34–Ge39": 2.88, "Si21–Si20": 3.06, "Si21–Ge39": 3.42, "Si21–Si34": 3.56, "Si20–Ge39": 3.62, "Si34–Si20": 3.66}, "largest_move_of_a_host_atom_angstrom": {"within 5 Å": 0.55, "beyond": 0.12}, "localised_orbitals": [{"eV": -0.44, "spin": "both", "filling": 1.0, "share_on_the_near_atoms": 0.41, "largest_shares": {"Ge39": 0.06, "Si34": 0.06, "Si20": 0.05, "Si21": 0.05}}, {"eV": 0.56, "spin": "both", "filling": 0.0, "share_on_the_near_atoms": 0.61, "largest_shares": {"Si34": 0.17, "Ge39": 0.14, "Si32": 0.08, "Si26": 0.06}}, {"eV": 0.98, "spin": "both", "filling": 0.0, "share_on_the_near_atoms": 0.66, "largest_shares": {"Si21": 0.19, "Si20": 0.19, "Si30": 0.07, "Si28": 0.05}}], "included_correction_for_periodic_images_eV": 0.0, "near_atoms_angstrom": {"Ge39": [1.04, 0.98, 1.43], "Si21": [1.16, -1.0, -1.35], "Si34": [-1.0, -1.04, 1.47], "Si20": [-1.07, 1.08, -1.51], "Si26": [-2.47, -2.5, 0.02], "Si32": [2.57, 2.54, 0.02], "Si28": [-2.53, 2.58, -0.09], "Si30": [2.61, -2.53, 0.01], "Si13": [0.14, -2.64, -2.67], "Si44": [-2.62, 0.03, 2.82], "Si47": [-0.03, 2.68, 2.79], "Si45": [0.04, -2.65, 2.83], "Si16": [2.73, 0.09, -2.77], "Si15": [0.06, 2.71, -2.81], "Si48": [2.73, -0.06, 2.8], "Si12": [-2.67, -0.04, -2.9], "Si17": [-3.98, -1.35, -1.39]}}, "change of HSE06's formation energy in a cell of twice the area, eV": -0.01, "higher_forms_without_the_electronic_search": {"r²SCAN": [{"eV_higher": 0.05, "net_spin_moment_mu_B": 0}]}}, {"charge": "−1", "formation_energy_eV": {"HSE06": 3.92, "HISS": 4.68, "r²SCAN": 3.56}, "in_HSE06": {"net_spin_moment_mu_B": 1, "atoms": [{"atom": "Si21", "bonds_angstrom": {"Si20": 2.421, "Ge39": 2.571, "Si34": 2.587}, "bond_angles_degrees": [86.7, 96.1, 97.1], "iao_charge": 0.09, "iao_charge_in_the_clean_stack": 0.01}, {"atom": "Si34", "bonds_angstrom": {"Si26": 2.355, "Si45": 2.37, "Si44": 2.416, "Si21": 2.587}, "bond_angles_degrees": [99.7, 103.5, 104.6, 108.3, 113.8, 125.8], "iao_charge": -0.07, "iao_charge_in_the_clean_stack": 0.02}, {"atom": "Si20", "bonds_angstrom": {"Si15": 2.373, "Si12": 2.39, "Si21": 2.421, "Si28": 2.423}, "bond_angles_degrees": [103.5, 106.1, 106.1, 107.1, 111.5, 122.6], "iao_charge": 0.0, "iao_charge_in_the_clean_stack": 0.02}, {"atom": "Ge39", "bonds_angstrom": {"Si32": 2.395, "Si48": 2.413, "Si47": 2.457, "Si21": 2.571}, "bond_angles_degrees": [102.4, 103.2, 104.8, 107.9, 112.0, 125.4], "iao_charge": -0.13, "iao_charge_in_the_clean_stack": -0.07}, {"atom": "Si30", "bonds_angstrom": {"Si22": 2.325, "Si38": 2.333, "Ge37": 2.356}, "bond_angles_degrees": [107.8, 109.3, 109.3], "iao_charge": -0.05, "iao_charge_in_the_clean_stack": 0.02}, {"atom": "Si13", "bonds_angstrom": {"Si2": 2.365, "Si18": 2.367, "Si5": 2.442}, "bond_angles_degrees": [98.0, 103.5, 104.7], "iao_charge": -0.25, "iao_charge_in_the_clean_stack": -0.18}], "distances_across_the_defect_angstrom": {"Si21–Si20": 2.42, "Si21–Ge39": 2.57, "Si21–Si34": 2.59, "Si34–Ge39": 3.54, "Si34–Si20": 3.73, "Si20–Ge39": 3.74}, "new_bonds_angstrom": {"Si20–Si21": 2.42, "Si21–Si34": 2.59, "Si21–Ge39": 2.57}, "broken_bonds_angstrom": {"Si13–Si21": 2.64, "Si21–Si30": 3.46}, "largest_move_of_a_host_atom_angstrom": {"within 5 Å": 1.57, "beyond": 0.66}, "hirshfeld_spins": {"Si30": 0.41}, "hyperfine_couplings_MHz": [{"atom": "Si30", "isotope": "Si-29", "isotropic": -286.7, "principal_values": [-394.0, -233.7, -232.4]}, {"atom": "Si13", "isotope": "Si-29", "isotropic": -86.0, "principal_values": [-96.0, -82.1, -80.0]}, {"atom": "Si41", "isotope": "Si-29", "isotropic": -28.7, "principal_values": [-39.3, -23.8, -23.0]}, {"atom": "Si20", "isotope": "Si-29", "isotropic": -10.9, "principal_values": [-21.0, -5.8, -5.7]}], "localised_orbitals": [{"eV": -0.02, "spin": "up", "filling": 1.0, "share_on_the_near_atoms": 0.58, "largest_shares": {"Si16": 0.11, "Si34": 0.1, "Si13": 0.07, "Ge39": 0.07}}, {"eV": 0.03, "spin": "down", "filling": 1.0, "share_on_the_near_atoms": 0.62, "largest_shares": {"Si16": 0.12, "Si34": 0.11, "Si13": 0.1, "Ge39": 0.09}}, {"eV": 0.2, "spin": "up", "filling": 1.0, "share_on_the_near_atoms": 0.5, "largest_shares": {"Si30": 0.19, "Si13": 0.08, "Ge39": 0.04, "Si21": 0.03}}, {"eV": 1.1, "spin": "down", "filling": 0.0, "share_on_the_near_atoms": 0.54, "largest_shares": {"Si30": 0.31, "Si13": 0.05}}], "included_correction_for_periodic_images_eV": 0.03, "near_atoms_angstrom": {"Si21": [0.42, -0.35, -0.7], "Si34": [-1.11, -1.34, 1.13], "Ge39": [1.39, 1.17, 1.14], "Si20": [-1.2, 1.22, -1.57], "Si13": [0.16, -2.43, -2.32], "Si16": [2.43, 0.13, -2.37], "Si44": [-2.52, -0.08, 2.64], "Si28": [-2.56, 2.61, -0.13], "Si47": [0.07, 2.6, 2.64], "Si26": [-2.64, -2.7, -0.04], "Si45": [0.03, -2.7, 2.7], "Si48": [2.78, -0.06, 2.68], "Si32": [2.78, 2.73, -0.03], "Si30": [2.79, -2.77, 0.05], "Si15": [0.04, 2.79, -2.85], "Si12": [-2.72, -0.02, -2.93], "Si2": [-1.07, -1.34, -4.01], "Si17": [-4.01, -1.38, -1.44], "Si18": [-1.33, -4.04, -1.43], "Ge37": [1.42, -4.11, 1.42], "Si38": [4.15, -1.44, 1.39], "Si5": [1.63, -3.75, -3.76], "Si22": [4.11, -4.18, -1.24]}}, "change of HSE06's formation energy in a cell of twice the area, eV": 0.21, "higher_forms_without_the_electronic_search": {"HSE06": [{"eV_higher": 0.13, "net_spin_moment_mu_B": 1}], "r²SCAN": [{"eV_higher": 0.11, "net_spin_moment_mu_B": 1}]}}, {"charge": "−2", "formation_energy_eV": {"HSE06": 4.73, "HISS": 5.83, "r²SCAN": 4.16}, "in_HSE06": {"net_spin_moment_mu_B": 0, "atoms": [{"atom": "Si21", "bonds_angstrom": {"Si13": 2.524, "Si16": 2.581, "Si20": 2.583, "Ge39": 2.674}, "bond_angles_degrees": [86.1, 87.3, 95.5, 95.5, 98.3, 174.1], "iao_charge": 0.14, "iao_charge_in_the_clean_stack": 0.01}, {"atom": "Si34", "bonds_angstrom": {"Si26": 2.363, "Si45": 2.364, "Si44": 2.421}, "bond_angles_degrees": [99.2, 101.6, 108.1], "iao_charge": -0.11, "iao_charge_in_the_clean_stack": 0.02}, {"atom": "Si20", "bonds_angstrom": {"Si15": 2.38, "Si12": 2.408, "Si28": 2.478, "Si21": 2.583}, "bond_angles_degrees": [99.2, 102.3, 107.2, 108.3, 109.2, 129.4], "iao_charge": -0.07, "iao_charge_in_the_clean_stack": 0.02}, {"atom": "Ge39", "bonds_angstrom": {"Si32": 2.408, "Si48": 2.417, "Si47": 2.46, "Si21": 2.674}, "bond_angles_degrees": [100.7, 101.4, 104.4, 106.1, 108.2, 133.5], "iao_charge": -0.2, "iao_charge_in_the_clean_stack": -0.07}, {"atom": "Si30", "bonds_angstrom": {"Si38": 2.338, "Ge37": 2.379, "Si22": 2.412}, "bond_angles_degrees": [97.5, 101.0, 105.4], "iao_charge": -0.14, "iao_charge_in_the_clean_stack": 0.02}], "distances_across_the_defect_angstrom": {"Si21–Si20": 2.58, "Si21–Si34": 2.67, "Si21–Ge39": 2.67, "Si34–Ge39": 3.46, "Si34–Si20": 3.62, "Si20–Ge39": 3.63}, "new_bonds_angstrom": {"Si20–Si21": 2.58, "Si21–Ge39": 2.67}, "broken_bonds_angstrom": {"Si21–Si30": 2.79}, "largest_move_of_a_host_atom_angstrom": {"within 5 Å": 1.22, "beyond": 0.53}, "localised_orbitals": [{"eV": 0.38, "spin": "both", "filling": 1.0, "share_on_the_near_atoms": 0.64, "largest_shares": {"Si34": 0.13, "Ge39": 0.12, "Si16": 0.08, "Si13": 0.07}}, {"eV": 0.6, "spin": "both", "filling": 1.0, "share_on_the_near_atoms": 0.58, "largest_shares": {"Si30": 0.14, "Si20": 0.09, "Si21": 0.06, "Si13": 0.06}}], "included_correction_for_periodic_images_eV": 0.13, "near_atoms_angstrom": {"Si21": [0.66, -0.62, -0.77], "Si34": [-1.06, -1.35, 1.14], "Ge39": [1.36, 1.12, 1.14], "Si20": [-1.11, 1.11, -1.52], "Si13": [0.11, -2.44, -2.42], "Si16": [2.46, 0.12, -2.45], "Si30": [2.56, -2.49, 0.04], "Si44": [-2.49, -0.09, 2.63], "Si28": [-2.54, 2.6, -0.14], "Si47": [0.09, 2.6, 2.64], "Si26": [-2.63, -2.68, -0.02], "Si45": [0.02, -2.72, 2.74], "Si32": [2.76, 2.72, 0.01], "Si48": [2.79, -0.03, 2.71], "Si15": [0.02, 2.76, -2.81], "Si12": [-2.72, -0.01, -2.91], "Si17": [-4.02, -1.38, -1.42], "Ge37": [1.45, -4.07, 1.43], "Si38": [4.13, -1.45, 1.42], "Si22": [3.97, -4.05, -1.15]}}, "change of HSE06's formation energy in a cell of twice the area, eV": 0.12, "higher_forms_without_the_electronic_search": {"r²SCAN": [{"eV_higher": 0.48, "net_spin_moment_mu_B": 0, "new_bonds_angstrom": {"Si21–Si34": 2.59}}]}}], "HSE06's levels beyond that range, without the electronic search, eV": {"−2/−3": 1.64}, "charges_tried_and_not_held": {"r²SCAN": {"−4": "an electron lay in the stack's own empty states, wholly or in part"}}, "agreement_of_the_functionals": {"formation_energies_of_one_sign": "5 of 5"}, "run_times": ["r²SCAN relaxation in our DFT code (208 atoms): 37 s on 16 vCPUs (AMD EPYC).", "search of the defect's forms with the learned potential PET-MAD, 2 runs (207 atoms): 185 to 306 s each on 16 vCPUs (Intel Xeon).", "r²SCAN single point with a search for lower states in our DFT code (208 atoms): 97 s on 16 vCPUs (AMD EPYC).", "r²SCAN rough single points on the proposed forms in our DFT code, 8 runs (207 atoms): 30 to 121 s each on 16 vCPUs (AMD EPYC, AMD EPYC 9755, Intel Xeon, Intel Xeon 6975P-C).", "r²SCAN relaxation in our DFT code, 65 runs (207 to 208 atoms): 11 to 27 s each on one H100.", "relaxations with a learned potential, and not DFT, 14 runs (207 atoms): 3 to 16 s each on one shared H100.", "r²SCAN single point with a search for lower states in our DFT code, 11 runs (207 atoms): 10 to 27 s each on one H100.", "HSE06 relaxation in our DFT code (208 atoms): 221 s on 16 vCPUs (AMD EPYC).", "HSE06 single point with a search for lower states in our DFT code, 14 runs (207 to 208 atoms): 29 to 93 s each on one H100.", "HSE06 relaxation in our DFT code, 14 runs (207 to 415 atoms): 14 to 218 s each on one H100.", "HISS single point with a search for lower states in our DFT code, 5 runs (207 atoms): 43 to 47 s each on one H100.", "HISS single point with a search for lower states in our DFT code (208 atoms): 58 s on one H200.", "TASK single point with a search for lower states in our DFT code, 5 runs (207 atoms): 11 to 14 s each on one H100.", "TASK single point with a search for lower states in our DFT code (208 atoms): 91 s on 16 vCPUs (AMD EPYC).", "HSE06 relaxation in our DFT code (416 atoms): 40 s on one H200."]}